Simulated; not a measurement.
{"formula": "K3Nb2AsSe11", "space_group": "Cc", "property": "the gap in a hybrid whose share of exact exchange follows the crystal's screening", "method": {"name": "a dielectric-dependent hybrid, starting from the crystal as relaxed in r²SCAN+rVV10", "program": "dft", "run_in": "DD-r²SCANH with spin–orbit coupling", "in_general": "DD-r²SCANH is r²SCAN with a share 1/ε∞ of exact exchange at every range. Elements beyond Ni bring spin–orbit coupling, except beside some lanthanides. Zero-point motion, narrowing wide gaps by up to 1 eV, is omitted. Allowing for both, over 39 solids (Riemelmoser et al., 2026, Nat. Commun. 17, 8323) its mean error was 0.1 eV for gaps under 4.5 eV and 0.4 above. HSE06 rivals it only below 2 eV. The DFT code gives the permittivity and the levels, and our own scripts find the band edges among them.", "caveats": ["This hybrid has no fitted number, but its authors chose r²SCAN as its base by agreement with measured band gaps, and this crystal may have been among those compared."]}, "caution": "Some of these results are doubtful; see the notes after them.", "structure": {"cell": {"a": 14.928, "b": 12.868, "c": 9.944, "beta": 100.68}, "sites": [["K", "4a", 0, 0.0687, 0], ["K", "4a", 0.1174, 0.4192, 0.7527], ["K", "4a", 0.2453, 0.0758, 0.6643], ["Nb", "4a", 0.1996, 0.2265, 0.2715], ["Nb", "4a", 0.3851, 0.2927, 0.0865], ["As", "4a", 0.4619, 0.1501, 0.8164], ["Se", "4a", 0.0391, 0.1704, 0.6717], ["Se", "4a", 0.0881, 0.3115, 0.0707], ["Se", "4a", 0.1184, 0.3494, 0.4265], ["Se", "4a", 0.127, 0.0751, 0.3305], ["Se", "4a", 0.2031, 0.2017, 0.0107], ["Se", "4a", 0.2995, 0.4658, 0.0251], ["Se", "4a", 0.3088, 0.4064, 0.2503], ["Se", "4a", 0.3334, 0.2465, 0.4824], ["Se", "4a", 0.3695, 0.1548, 0.293], ["Se", "4a", 0.393, 0.3168, 0.8251], ["Se", "4a", 0.3957, 0.0916, 0.0096]], "relaxed_in": "r²SCAN+rVV10", "starting_structure": "a measured one from the Crystallography Open Database"}, "values": {"band_gap_by_DD-r²SCANH_in_eV": 2.15, "excess_of_the_least_direct_gap_over_the_band_gap_by_DD-r²SCANH_in_eV": 0.05, "electronic_permittivity_by_r²SCAN": 7.02}, "notes_on_the_results": {"notes": ["The DFT code calculated the crystal as relaxed in r²SCAN+rVV10, with no atom moved, in the dielectric-dependent hybrid DD-r²SCANH, which here is r²SCAN with 14.2% exact exchange at every range.", "That share is the inverse of the electronic permittivity, which by perturbation theory in r²SCAN is 7.02, the mean of the principal values 5.76, 6.12 and 9.19. One share is a rough description of screening that differs so much by direction.", "Band gap in DD-r²SCANH, with spin–orbit coupling: 2.15 eV, indirect, from a point near k = (0, 0.6, 0) to a point near k = (0.88, 0.04, −0.54). The least direct gap is 2.20 eV, at a point near k = (0.76, 0.06, −0.59). Without the coupling the band gap is 2.18 eV. The change that the coupling makes was found on a coarser k-mesh. Here k is in the reciprocal axes of the conventional cell."]}, "run_times": {"this_calculation": ["r²SCAN DFPT permittivity and Born charges with their ground state (34 atoms, 32 k-points, further k-points of its own for the field's response): 4.1 min on 16 vCPUs (AMD EPYC).", "r²SCAN-based global hybrid single point with band energies, 2 runs (34 atoms): 4.5 min (4 k-points, bands at 7 k-points) and 8.8 min (9 k-points, bands at 9 k-points) on 32 vCPUs.", "r²SCAN+SOC single point with band energies (34 atoms, 9 k-points, with a search for the band edges over many further k-points): 2.2 min on 16 vCPUs (Intel Xeon).", "r²SCAN-based global hybrid+SOC single point with band energies (34 atoms, 4 k-points, bands at 5 k-points): 24 min on 32 vCPUs (AMD EPYC).", "Together these used 22 vCPU-hours."]}}